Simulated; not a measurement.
{"material": "amorphous SiO₂/largely crystalline HfO₂ with an oxide layer of 50% Rb and 50% Ta", "family": "dipole layers between amorphous silica and largely crystalline hafnia", "design": {"dopant": "Rb", "codopant": "Ta", "share": 50}, "added_cations_1e14_per_cm2": {"Rb": 3.63, "Ta": 3.63}, "method": "Learned potentials made this structure. NEP89 quenched the two films, and PET-MAD relaxed them, and then, with every mass set to 25 u, melted the middle of the stack at 5000 K, held it at 3200 K for 4.5 ps, cooled it to 1400 K in 9 ps and then to 100 K, and relaxed it. r²SCAN at 500 eV (PAW, Γ point, dipole correction) then relaxed it for up to 12 steps, towards 0.12 eV/Å. Atoms tagged 0 stayed where the potentials put them, and those tagged 2 moved as one body. The undoped stacks' and crystalline oxides' values were calculated beforehand in the DFT code, with the same PAW files. A threshold shift is the vacuum step of a blank, which is the same stack with a layer of HfO₂, less this stack's.", "check_against_measurements": "This method missed its check: for six elements, differences between mean shifts were 0.32 V off, where 0.25 was allowed and predicting no change gives 0.44. That supports a large change's direction, and not its size. The other quantities are unchecked. No measured shift was compared for Rb.", "limits": "There is no silicon channel, gate metal or fixed charge, and the layer was put at the interface by hand. The potentials have no explicit long-range electrostatics. PET-MAD's energies favour large dipoles more than r²SCAN's do, so it probably exaggerates differences between layers. The slab's free faces can set its gap. The melt's height is fixed by an assumed volume for each oxide, which the added thickness mostly repeats.", "note": "This is one small glass. Its step scatters from glass to glass by 0.6 to 1.2 V, depending on the layer, so only the mean of many is a prediction. A state's shares are as the DFT code divides it among the atoms, and another division would give other shares.", "zero_of_the_shifts": "The blank only adds HfO₂ to HfO₂, which should shift nothing, yet its vacuum step lies 0.26 ± 0.05 V from that of the stack with no layer, for an unknown cause. So the zero of these shifts is unsure by about that much, and those from the blank were mostly more negative than the measured ones.", "threshold_shift_of_all_cells_V": {"mean": -1.18, "standard_error": 0.084, "cells": 128, "mean_from_the_stack_with_no_layer": -0.916}, "r2SCAN": {"vacuum_step_hafnia_less_silica_eV": 0.203, "slab_gap_eV": 3.206, "highest_filled_state_shares": {"Si": 0.0, "O": 0.94, "Hf": 0.06, "Rb": 0.0, "Ta": 0.0}, "lowest_empty_state_shares": {"Si": 0.35, "O": 0.63, "Hf": 0.0, "Rb": 0.01, "Ta": 0.0}, "threshold_shift_V": -1.363, "largest_force_left_eV_per_angstrom": 0.087, "dopants": {"Rb": {"effective_coordination_number": 7.76, "oxygen_bond_angstrom": 3.037, "share_of_its_oxygens_on_Si": 0.64, "share_of_its_oxygens_on_Hf": 0.4}, "Ta": {"effective_coordination_number": 4.71, "oxygen_bond_angstrom": 1.926, "share_of_its_oxygens_on_Si": 0.12, "share_of_its_oxygens_on_Hf": 0.62}}, "Si_O_Si_bridges": 43, "oxygens_on_one_Si": 10, "O_O_bonds": 0}, "structure_from_the_learned_potentials": {"cell_angstrom": [10.5, 10.5, 30.0], "elements": "Si Si O O Si O Si O Si Si O O O O O O Si O O Si O O Si O O O O O Si O O O O Si O O Si Si O O Si O Si Si O O Si Si O O O O O O Si O O O O O O O Si O O Si O Si Si O O Si O O O O O O Hf O Hf O O O Hf O O O O O O O Hf O O Hf O O O Hf O Hf Hf Hf Hf O Hf O Hf Hf O Hf O O O O O Hf O O Hf Hf O O Hf Hf O O O O O O O O O Hf Hf O O O Hf O Hf Hf Rb O O Ta Rb O O O O O Ta Ta O Ta Rb O O O Rb O", "tags": "01010000111000011101111001001111111001100001110001010110001110011110111022211112211121111122122211112122122121122121211221212111121112221121111211111111111111111111", "positions_angstrom": [[4.026, 0.804, 6.171], [8.091, 4.836, 11.133], [7.85, 9.579, 5.324], [8.406, 6.345, 10.43], [6.425, 9.243, 6.082], [7.815, 1.216, 8.538], [9.622, 6.257, 6.0], [5.628, 2.714, 8.818], [3.509, 8.25, 9.403], [2.754, 2.388, 10.792], [1.202, 5.741, 11.696], [0.784, 2.546, 5.48], [5.471, 4.987, 5.531], [0.204, 5.222, 5.299], [9.85, 6.064, 7.618], [3.843, 7.17, 8.129], [7.045, 2.31, 9.531], [2.473, 9.546, 9.21], [6.724, 6.075, 7.592], [5.402, 6.735, 8.678], [0.162, 4.267, 9.726], [3.618, 3.631, 10.23], [0.517, 4.298, 11.307], [9.876, 7.841, 5.653], [8.093, 5.905, 5.49], [5.196, 8.087, 9.73], [2.8, 4.302, 5.419], [1.184, 4.244, 7.492], [8.676, 7.934, 10.813], [3.797, 1.187, 11.269], [1.24, 6.528, 9.171], [1.919, 1.701, 9.588], [5.173, 2.36, 12.954], [4.71, 4.029, 9.103], [5.356, 5.416, 9.651], [3.598, 0.368, 7.704], [8.024, 10.09, 8.448], [1.203, 7.051, 10.706], [7.034, 4.908, 12.272], [4.524, 2.376, 6.014], [1.084, 0.961, 5.783], [5.212, 10.276, 5.698], [9.383, 9.387, 5.894], [6.967, 9.242, 13.218], [9.523, 4.302, 11.927], [7.9, 0.994, 16.01], [1.238, 4.073, 5.88], [2.177, 0.593, 8.493], [4.113, 4.438, 7.671], [2.779, 1.871, 14.203], [6.049, 7.687, 5.684], [2.714, 7.698, 10.793], [2.629, 0.649, 5.302], [8.286, 9.165, 9.789], [4.395, 2.039, 14.386], [6.734, 9.429, 7.684], [9.28, 9.691, 7.5], [1.032, 0.646, 7.37], [7.858, 3.651, 9.951], [1.571, 3.09, 11.695], [10.352, 7.942, 11.039], [10.432, 10.447, 5.201], [4.257, 4.004, 6.114], [7.772, 8.242, 12.146], [6.272, 8.403, 14.426], [6.225, 4.776, 17.213], [1.016, 8.365, 14.905], [0.467, 5.274, 8.512], [5.362, 1.151, 11.871], [6.573, 1.525, 10.875], [6.147, 6.01, 16.196], [6.55, 6.152, 5.997], [5.601, 9.805, 23.987], [8.066, 8.386, 22.644], [3.051, 9.929, 24.1], [4.395, 3.057, 20.183], [0.154, 0.776, 14.4], [0.374, 1.219, 22.16], [5.934, 1.476, 16.574], [0.074, 9.957, 24.143], [9.902, 1.382, 23.79], [4.838, 3.068, 15.525], [0.286, 8.124, 22.004], [7.014, 3.149, 20.257], [9.67, 4.72, 23.657], [8.926, 8.698, 16.174], [7.281, 5.061, 18.491], [1.976, 5.673, 15.629], [5.51, 4.935, 22.03], [0.293, 4.839, 21.928], [3.162, 6.586, 24.028], [8.091, 4.534, 22.473], [5.619, 1.346, 19.948], [0.666, 3.045, 23.937], [8.535, 6.412, 24.118], [6.822, 9.99, 22.417], [6.897, 10.114, 20.41], [2.131, 1.096, 18.582], [1.958, 4.762, 18.31], [2.984, 3.003, 18.685], [5.63, 1.33, 22.181], [5.837, 8.431, 19.778], [4.306, 8.268, 23.538], [1.996, 3.041, 22.411], [5.605, 8.024, 16.407], [2.818, 8.296, 22.124], [1.707, 9.992, 22.494], [4.87, 4.527, 18.13], [4.358, 1.082, 23.791], [0.256, 0.527, 18.96], [1.82, 6.436, 20.344], [9.728, 8.061, 23.695], [0.475, 6.472, 23.999], [4.442, 10.171, 19.828], [2.896, 4.834, 22.183], [1.669, 3.173, 20.298], [5.883, 1.772, 24.799], [5.79, 4.695, 20.028], [1.301, 9.938, 20.418], [8.753, 2.992, 24.499], [7.032, 6.36, 22.6], [0.585, 4.861, 19.808], [8.141, 0.902, 23.069], [10.075, 4.025, 15.306], [4.425, 4.969, 23.692], [8.966, 7.6, 17.926], [9.554, 1.917, 19.456], [4.485, 8.035, 18.363], [9.872, 6.646, 19.522], [3.582, 3.046, 23.861], [5.446, 8.419, 21.848], [7.036, 7.968, 18.08], [4.455, 1.606, 18.022], [5.654, 6.798, 23.975], [2.836, 1.178, 22.269], [1.789, 6.496, 22.43], [8.165, 3.037, 18.582], [0.008, 0.577, 16.884], [6.114, 4.325, 24.479], [6.967, 1.398, 18.429], [3.576, 9.983, 18.013], [9.929, 4.189, 18.182], [0.847, 8.09, 19.825], [6.943, 2.839, 23.559], [9.267, 6.521, 14.063], [5.392, 9.96, 17.023], [8.217, 10.128, 13.768], [1.529, 1.295, 15.622], [4.717, 5.469, 13.556], [5.812, 10.174, 12.42], [2.639, 10.466, 16.156], [0.008, 6.566, 16.89], [3.687, 7.83, 15.817], [1.751, 2.898, 16.645], [1.836, 7.499, 16.218], [9.21, 10.383, 15.433], [5.116, 0.684, 14.859], [0.642, 4.623, 16.603], [8.058, 2.83, 13.813], [7.011, 3.392, 16.762], [6.574, 6.606, 20.516], [1.844, 8.502, 18.005], [3.154, 9.351, 13.378], [9.789, 9.154, 18.851]]}, "structure_after_r2SCAN": {"cell_angstrom": [10.5, 10.5, 30.0], "elements": "Si Si O O Si O Si O Si Si O O O O O O Si O O Si O O Si O O O O O Si O O O O Si O O Si Si O O Si O Si Si O O Si Si O O O O O O Si O O O O O O O Si O O Si O Si Si O O Si O O O O O O Hf O Hf O O O Hf O O O O O O O Hf O O Hf O O O Hf O Hf Hf Hf Hf O Hf O Hf Hf O Hf O O O O O Hf O O Hf Hf O O Hf Hf O O O O O O O O O Hf Hf O O O Hf O Hf Hf Rb O O Ta Rb O O O O O Ta Ta O Ta Rb O O O Rb O", "tags": "01010000111000011101111001001111111001100001110001010110001110011110111022211112211121111122122211112122122121122121211221212111121112221121111211111111111111111111", "positions_angstrom": [[4.026, 0.804, 6.171], [8.106, 4.837, 11.138], [7.85, 9.579, 5.324], [8.433, 6.351, 10.445], [6.425, 9.243, 6.082], [7.815, 1.216, 8.538], [9.622, 6.257, 6.0], [5.628, 2.714, 8.818], [3.51, 8.239, 9.386], [2.783, 2.377, 10.821], [1.21, 5.741, 11.681], [0.784, 2.546, 5.48], [5.471, 4.987, 5.531], [0.204, 5.222, 5.299], [9.85, 6.064, 7.618], [3.843, 7.16, 8.108], [7.054, 2.323, 9.528], [2.472, 9.531, 9.185], [6.724, 6.075, 7.592], [5.396, 6.722, 8.674], [0.18, 4.267, 9.726], [3.608, 3.626, 10.216], [0.531, 4.292, 11.31], [9.876, 7.841, 5.653], [8.093, 5.905, 5.49], [5.196, 8.079, 9.709], [2.8, 4.302, 5.419], [1.184, 4.244, 7.492], [8.705, 7.942, 10.821], [3.857, 1.212, 11.313], [1.249, 6.525, 9.16], [1.952, 1.674, 9.614], [5.282, 2.376, 12.987], [4.708, 4.025, 9.106], [5.357, 5.411, 9.647], [3.598, 0.368, 7.704], [8.024, 10.09, 8.448], [1.222, 7.05, 10.695], [7.039, 4.896, 12.265], [4.524, 2.376, 6.014], [1.084, 0.961, 5.783], [5.212, 10.276, 5.698], [9.383, 9.387, 5.894], [7.083, 9.277, 13.268], [9.535, 4.296, 11.922], [8.073, 1.026, 16.048], [1.238, 4.073, 5.88], [2.177, 0.593, 8.493], [4.113, 4.438, 7.671], [2.933, 1.871, 14.248], [6.049, 7.687, 5.684], [2.733, 7.689, 10.773], [2.629, 0.649, 5.302], [8.3, 9.163, 9.784], [4.544, 2.043, 14.438], [6.734, 9.429, 7.684], [9.28, 9.691, 7.5], [1.032, 0.646, 7.37], [7.87, 3.667, 9.932], [1.583, 3.085, 11.701], [10.382, 7.955, 11.02], [10.432, 10.447, 5.201], [4.257, 4.004, 6.114], [7.844, 8.268, 12.168], [6.402, 8.431, 14.47], [6.434, 4.811, 17.275], [1.192, 8.406, 14.989], [0.467, 5.274, 8.512], [5.434, 1.168, 11.91], [6.603, 1.535, 10.866], [6.351, 6.049, 16.262], [6.55, 6.152, 5.997], [5.853, 9.844, 24.047], [8.318, 8.425, 22.704], [3.303, 9.968, 24.16], [4.619, 3.097, 20.252], [0.319, 0.793, 14.46], [0.628, 1.267, 22.219], [6.105, 1.512, 16.631], [0.326, 9.996, 24.203], [10.154, 1.421, 23.85], [4.991, 3.082, 15.568], [0.53, 8.153, 22.059], [7.252, 3.18, 20.305], [9.921, 4.759, 23.718], [9.078, 8.719, 16.233], [7.497, 5.096, 18.54], [2.151, 5.71, 15.684], [5.781, 4.942, 22.095], [0.543, 4.887, 21.983], [3.414, 6.625, 24.088], [8.342, 4.573, 22.534], [5.844, 1.382, 20.014], [0.918, 3.084, 23.997], [8.787, 6.451, 24.178], [7.074, 10.029, 22.477], [7.121, 10.146, 20.458], [2.315, 1.15, 18.619], [2.162, 4.794, 18.356], [3.207, 3.054, 18.758], [5.882, 1.369, 22.242], [6.049, 8.479, 19.846], [4.557, 8.308, 23.599], [2.247, 3.08, 22.471], [5.787, 8.061, 16.5], [3.07, 8.334, 22.184], [1.959, 10.031, 22.554], [5.083, 4.557, 18.191], [4.609, 1.121, 23.851], [0.462, 0.551, 19.028], [2.045, 6.473, 20.393], [9.98, 8.1, 23.755], [0.727, 6.511, 24.059], [4.66, 10.216, 19.884], [3.148, 4.873, 22.244], [1.904, 3.223, 20.36], [6.135, 1.812, 24.859], [6.023, 4.727, 20.101], [1.528, 9.973, 20.47], [9.005, 3.031, 24.559], [7.283, 6.4, 22.661], [0.81, 4.902, 19.871], [8.393, 0.941, 23.129], [10.24, 4.075, 15.351], [4.677, 5.008, 23.753], [9.163, 7.626, 18.006], [9.761, 1.945, 19.502], [4.687, 8.078, 18.419], [10.081, 6.676, 19.595], [3.834, 3.085, 23.922], [5.685, 8.468, 21.91], [7.233, 8.014, 18.149], [4.657, 1.642, 18.094], [5.906, 6.837, 24.035], [3.087, 1.216, 22.33], [2.041, 6.535, 22.49], [8.373, 3.057, 18.627], [0.183, 0.58, 16.94], [6.366, 4.364, 24.539], [7.168, 1.434, 18.47], [3.764, 10.024, 18.091], [10.134, 4.223, 18.237], [1.048, 8.12, 19.911], [7.195, 2.878, 23.62], [9.382, 6.574, 14.145], [5.572, 10.001, 17.076], [8.356, 10.137, 13.807], [1.692, 1.311, 15.696], [4.845, 5.494, 13.773], [5.925, 10.201, 12.454], [2.837, 10.509, 16.224], [0.202, 6.603, 16.971], [3.874, 7.838, 15.885], [1.924, 2.935, 16.674], [2.019, 7.533, 16.297], [9.371, 10.4, 15.474], [5.3, 0.704, 14.898], [0.825, 4.646, 16.653], [8.147, 2.904, 13.913], [7.198, 3.428, 16.798], [6.799, 6.644, 20.577], [2.051, 8.536, 18.068], [3.319, 9.347, 13.467], [10.006, 9.176, 18.904]]}, "run_times": ["melt and quench of 2 cells with the learned potential PET-MAD, 64 runs (164 atoms): 2,657 to 6,683 s each on 4 vCPUs (AMD EPYC, Intel Xeon).", "r²SCAN relaxation, 128 runs (164 atoms): 102 to 1,099 s each on 16 vCPUs (AMD EPYC, Intel Xeon).", "HSE06 single point, 4 runs (164 atoms): 450 to 1,037 s each on 16 vCPUs (AMD EPYC, Intel Xeon)."]}